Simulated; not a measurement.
{"formula": "MnHfBr6", "space_group": "P-31c", "property": "lattice thermal conductivity", "of": {"temperature_K": 300}, "method": {"name": "the phonons' Boltzmann equation with three-phonon, four-phonon and isotope scattering but none by spins, and wave-like tunnelling between branches, on forces from r²SCAN+U+rVV10", "program": "The DFT code, phono3py 4.13 and FourPhonon 1.3, with our own scripts for the force constants", "known_error": "In our test of r²SCAN+rVV10 near 300 K on 14 crystals of layers or chains, and none of molecules, it was typically a factor of 1.4 from the measured value, and mostly too high. None of those was a metal or a magnet, or held hydrogen."}, "notes": ["The crystal is taken as perfectly ordered, and any mixing of its elements on one kind of site, as in a solid solution, would usually lower the conductivity, and greatly if their masses differ widely.", "The conductivity is a mean over directions, for the perfect lattice as it is at 0 K, whether or not that survives to this temperature.", "The force constants were fitted to the forces in 84 randomly displaced supercells, with Born charges found by perturbation theory with PBEsol+U, on the crystal as relaxed in that, with a U of 3.9 eV on Mn.", "Across weak bonds the value is the least sure: in three layered crystals, other random supercells moved it by 11 to 24%, and the ratio of the best direction to the worst by up to 37%.", "The forces are those of the antiferromagnetic state that was calculated, at 0 K. Heat that the spins carry is left out, and so is their scattering of phonons. That scattering would lower the lattice's part, above all where the spins are disordered. In our test at 300 K, MnF₂, MnO and MnTe, and NiO and Fe₂O₃ with a U, came out at 0.7 to 1.4 times their measured conductivities, but Cr₂O₃ at 3.4 times.", "The strongest bonds set the cubic forces' share, which says little of a loosely held atom.", "The carriers' medians are weighted by the heat that each mode carries, and that of the free path needn't be the product of the other two. These medians follow whichever modes still carry the heat, so more scattering can raise them.", "The carriers' speed along a direction is only its part that way, and the figures that name no direction are of the mean.", "Branches are counted from the lowest at each wavevector.", "The phonons' mesh has 405 wavevectors, and a listed mode's share of the heat is that of all its equivalent wavevectors together. The modes nearest Γ also stand for the longer waves that the mesh misses, so their shares, and those of the lowest frequencies, depend on the mesh.", "Tunnelling between branches is in the conductivity, and is left out of the shares of the heat and of the medians.", "The heat capacity and the diffusivity too are the vibrations' alone.", "Wavevectors q are in the reciprocal axes of the conventional cell.", "The values leave out spin–orbit coupling.", "The remaining notes are on the crystal's structure and ground state.", "In our tests on five chlorides and bromides, the gap in r²SCAN with a U was up to 1.5 eV too narrow.", "r²SCAN+U+rVV10 can choose the wrong magnetic order, or give one to a crystal that really has none."], "values": {"conductivity_W_per_m_K": 1.0, "conductivity_by_axis_W_per_m_K": {"a": 1.3, "b": 1.3, "c": 0.47}, "isotopically_pure_conductivity_W_per_m_K": 1.0, "conductivity_in_100_nm_grains_W_per_m_K": 0.82, "conductivity_by_axis_within_one_100_nm_grain_W_per_m_K": {"a": 1.0, "b": 1.0, "c": 0.37}, "frequency_below_which_heat_is_carried_in_100_nm_grains_cm-1": {"50%": 30, "90%": 61}, "percent_of_heat_by_the_lowest_three_branches_in_100_nm_grains": 53, "lattice_thermal_diffusivity_mm2_per_s": 0.75, "isochoric_heat_capacity_MJ_per_m3_K": 1.35, "heat_carriers": {"median_free_path_nm": 17, "median_speed_km_per_s": 1.4, "median_lifetime_ps": 10, "percent_of_heat_capacity_that_carries_half_the_heat": 1.4}, "heat_carriers_along_the_best_direction": {"median_speed_km_per_s": 1.1, "median_lifetime_ps": 8.9, "percent_of_heat_capacity_that_carries_half_the_heat": 0.96}, "heat_carriers_along_the_worst_direction": {"median_speed_km_per_s": 1.1, "median_lifetime_ps": 17, "percent_of_heat_capacity_that_carries_half_the_heat": 0.34}, "frequency_below_which_heat_is_carried_cm-1": {"50%": 26, "90%": 53}, "percent_of_heat_by_frequency_cm-1": {"0 to 10": 2, "10 to 20": 37, "20 to 30": 20, "30 to 40": 18, "40 to 50": 10, "50 to 60": 4, "60 to 70": 1, "70 to 80": 2, "over 80": 4}, "percent_of_heat_by_branch": {"1": 18, "2": 20, "3": 22, "4": 10, "5": 12, "6": 6, "7 to 48": 13}, "modes_that_carry_the_most_heat": [{"branch": 3, "at": "q = (1/9, 0, 0)", "equivalent_wavevectors": 6, "frequency_cm-1": 18, "speed_km_per_s": 2.7, "lifetime_ps": 40, "percent_of_heat": 7.7}, {"branch": 3, "at": "q = (1/9, 0, 1/5)", "equivalent_wavevectors": 12, "frequency_cm-1": 19, "speed_km_per_s": 2.5, "lifetime_ps": 21, "percent_of_heat": 5.8}, {"branch": 2, "at": "q = (1/9, 0, 0)", "equivalent_wavevectors": 6, "frequency_cm-1": 10, "speed_km_per_s": 1.5, "lifetime_ps": 64, "percent_of_heat": 4.2}, {"branch": 1, "at": "q = (1/9, 0, 1/5)", "equivalent_wavevectors": 12, "frequency_cm-1": 12, "speed_km_per_s": 1.5, "lifetime_ps": 37, "percent_of_heat": 3.6}, {"branch": 2, "at": "q = (1/9, 0, 1/5)", "equivalent_wavevectors": 12, "frequency_cm-1": 13, "speed_km_per_s": 1.6, "lifetime_ps": 32, "percent_of_heat": 3.5}, {"branch": 1, "at": "q = (1/9, 0, 0)", "equivalent_wavevectors": 6, "frequency_cm-1": 7, "speed_km_per_s": 1.2, "lifetime_ps": 34, "percent_of_heat": 1.5}, {"branch": 3, "at": "q = (0, 0, 1/5)", "equivalent_wavevectors": 2, "frequency_cm-1": 12, "speed_km_per_s": 2.2, "lifetime_ps": 40, "percent_of_heat": 1.4}, {"branch": 2, "at": "q = (1/9, 1/9, 0)", "equivalent_wavevectors": 6, "frequency_cm-1": 18, "speed_km_per_s": 1.5, "lifetime_ps": 27, "percent_of_heat": 1.3}], "heat_capacity_weighted_anharmonic_linewidth_percent_of_frequency": 3.8, "cubic_forces_at_classical_thermal_displacements_percent_of_harmonic": 21, "four_phonon_percent_of_heat_carrying_phonons_scattering": 12, "tunnelling_percent_of_conductivity": 12}, "structure": {"cell": {"a": 6.648, "c": 12.437}, "sites": [["Mn", "2a", 0, 0, 0.25], ["Hf", "2c", "1/3", "2/3", 0.25], ["Br", "12i", 0.0189, 0.3418, 0.1277]], "relaxed_in": "r²SCAN+U+rVV10 (U = 1.7 eV on Mn)", "starting_structure": "a calculated one, made by putting other elements into a structure from the Materials Project or the Crystallography Open Database and relaxing it with the learned potential PET-OMat"}, "ground_state": {"method": "r²SCAN+U+rVV10", "program": "dft", "energy_above_hull_meV_per_atom": 0, "magnetic_order": "antiferromagnetic"}, "notes_on_the_results": {"notes": ["The conductivity would be 13% higher without four-phonon scattering, and 3% lower in the relaxation-time approximation.", "Our own correction for the longest sound waves, which phono3py's mesh samples poorly, gives 11% of the conductivity.", "The grains' walls are taken to scatter every phonon. The conductivity in grains includes 0.12 W/(m K) of tunnelling, which was calculated again with the walls' scattering added to the modes' widths. The values by axis within one grain include tunnelling.", "Tunnelling isn't calculated again for the mean values without four-phonon scattering and with one isotope of each element, but is held at 0.12 W/(m K).", "By the fitted force constants, the lowest optical mode at Γ is 20 cm⁻¹, moving the atoms mostly perpendicular to c, with 65% of its kinetic energy on Br and 27% on Hf; and the lowest mode of the waves that double the cell, at A, is 14 cm⁻¹, moving the atoms mostly perpendicular to c, with 66% of its kinetic energy on Br and 26% on Hf. Under 40 cm⁻¹ the fit can be off by tens of cm⁻¹, and can hide a weak instability. A mode can be low because its atoms are heavy, so these shares needn't show which atom is held most loosely.", "A separate calculation of its harmonic spectrum, by frozen waves, found no imaginary mode at its own wavevectors."]}, "run_times": {"this_property": ["Drawing of randomly displaced supercells: 1 s on 4 vCPUs (AMD EPYC).", "r²SCAN+U+rVV10 single point, 88 runs (spin-polarised): from 8 s (48 atoms, 2 k-points) to 37 s (80 atoms, 4 k-points) on 16 vCPUs, summing to 28 min.", "PBEsol+U single point (16 atoms, 32 k-points, spin-polarised): 16 s on 4 vCPUs (Intel Xeon).", "PBEsol+U relaxation, 2 runs (16 atoms, spin-polarised): 9 s (108 k-points, 2 steps) and 23 s (32 k-points, 8 steps) on 16 vCPUs.", "PBEsol+U single point with band energies, 2 runs (16 atoms, 108 k-points, spin-polarised): 14 s (bands at 28 k-points) and 29 s (bands at 25 k-points) on 16 vCPUs (AMD EPYC).", "PBEsol+U DFPT permittivity and Born charges with their ground state (16 atoms, 48 k-points, further k-points of its own for the field's response, spin-polarised): 45 s on 16 vCPUs (AMD EPYC).", "phono3py and FourPhonon, phonon Boltzmann transport with three-phonon scattering and randomly sampled four-phonon processes, after a fit of force constants to given forces (16 atoms, 405 three-phonon q-points): 7.2 min on 16 vCPUs (AMD EPYC).", "Together these used 10 vCPU-hours."]}}